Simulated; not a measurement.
{"formula": "K2FeS2F", "space_group": "P-3m1", "property": "Bader charges", "method": {"name": "r²SCAN, with Bader's analysis of the density", "program": "our DFT code", "known_error": "In our tests on over 100 crystals, our DFT code's and VASP's mean charges of an element differed by 0.01 e in the median, and by about 0.3 e at most, in perchlorates, where our DFT code's match a calculation with all the electrons."}, "notes": ["Sites are numbered by element in the order of the structure's list, and are given only where an element's atoms differ by 0.05 e or more.", "A Bader charge is not an oxidation state: in a salt it's usually smaller, and in an alloy it also counts how the atoms share the space.", "Our own script averages the atoms' charges, and gives any maximum of the density on a bond between two like atoms of a non-metal or metalloid to those atoms.", "The remaining notes are on the crystal's structure and ground state.", "r²SCAN can choose the wrong magnetic order, or give one to a crystal that really has none."], "caution": "The crystal's structure or ground state is in some doubt; see the notes after the results.", "structure": {"cell": {"a": 3.699, "c": 20.514}, "sites": [["K", "1a", 0, 0, 0], ["K", "1b", 0, 0, 0.5], ["K", "2d", "1/3", "2/3", 0.1525], ["Fe", "2d", "1/3", "2/3", 0.6737], ["S", "2c", 0, 0, 0.2633], ["S", "2d", "1/3", "2/3", 0.3893], ["F", "2d", "1/3", "2/3", 0.9238]], "relaxed_in": "r²SCAN", "starting_structure": "a calculated one, made by putting other elements into a structure from the Materials Project or the Crystallography Open Database and relaxing it with the learned potential PET-OMat"}, "values": {"mean_charges_e": {"K": 0.83, "Fe": 1.37, "S": -1.08, "F": -0.87}, "charges_of_unlike_sites_e": {"K1": 0.87, "K2": 0.79, "K3": 0.83}, "mean_basin_volumes_Å3": {"K": 19.6, "Fe": 10.4, "S": 27.0, "F": 17.7}}, "ground_state": {"method": "r²SCAN", "program": "our DFT code", "energy_above_hull_meV_per_atom": 147, "magnetic_order": "antiferromagnetic"}, "notes_on_the_results": {"notes": ["The remaining notes are on the crystal's structure and ground state.", "In its magnetic order, a distortion strains the crystal by up to 0.6% and shifts atoms by up to 0.03 Å, which is averaged out in the structure that is given.", "Without a U, the gap in r²SCAN of a compound with moments on an open d shell can be several times too narrow."]}, "run_times": {"this_property": ["Our DFT code, r²SCAN single point with Bader charges (48 atoms, 40 k-points, spin-polarised): 45 s on 16 vCPUs (AMD EPYC)."]}}